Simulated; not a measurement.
{"formula": "BaFe3As3", "space_group": "P2_1/m", "property": "band gap", "method": {"name": "HSE06, without phonons or spin–orbit coupling", "program": "dft", "known_error": "In our tests HSE06 closed several narrow gaps, of up to 0.3 eV, and an optical one of 0.75 eV. A zero can also be false where the real crystal has a lower symmetry."}, "notes": ["The run keeps the crystal's symmetry, so it could miss a gap that needs orbitals or charges to order.", "The remaining notes are on the crystal's structure and ground state.", "r²SCAN puts the magnetic metals Cr, Fe and Co too low in energy beside many of their compounds, so one that has been made can seem unstable, most of all where that element is among its competing phases.", "r²SCAN can give a metal moments that are too large, or that the real one lacks, and can choose the wrong order."], "caution": "The crystal's structure or ground state is in some doubt; see the notes after the results.", "values": {"band_gap_eV": 0.0}, "structure": {"cell": {"a": 8.745, "b": 4.277, "c": 8.906, "beta": 118.91}, "sites": [["Ba", "2e", 0.1732, 0.25, 0.3276], ["Fe", "2e", 0.3872, 0.25, 0.0283], ["Fe", "2e", 0.4641, 0.25, 0.7927], ["Fe", "2e", 0.7089, 0.25, 0.1658], ["As", "2e", 0.155, 0.25, 0.7198], ["As", "2e", 0.5698, 0.25, 0.3493], ["As", "2e", 0.7756, 0.25, 0.9407]], "relaxed_in": "r²SCAN", "starting_structure": "a calculated one from the Alexandria database"}, "ground_state": {"method": "r²SCAN", "program": "dft", "energy_above_hull_meV_per_atom": 44, "band_gap_eV": 0.0, "magnetic_order": "ferromagnetic", "kind_of_order_is_decided_in_this_method": false}, "notes_on_the_results": {"notes": ["Neither spin has a gap at the Fermi level in HSE06.", "The remaining notes are on the crystal's structure and ground state.", "The crystal's relaxation began in space group P6_3/m with 14 atoms in the primitive cell, and didn't keep that symmetry.", "The magnetic order is undecided, since an order that lay near or below parallel spins in rougher runs has no final run on this structure."]}, "run_times": {"this_property": ["HSE06 single point with band energies (14 atoms, 63 k-points, bands at 17 k-points, spin-polarised): 3.1 min on 16 vCPUs (AMD EPYC).", "HSE06 single point (14 atoms, 63 k-points, spin-polarised): 84 s on 16 vCPUs (AMD EPYC).", "Together these used 72 vCPU-minutes."]}}